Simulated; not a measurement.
{"material": "amorphous Hf₅₄Al₄₆ oxynitride with 50% N", "nominal_atomic_percent": {"Al": 19.04, "Hf": 22.35, "N": 29.3, "O": 29.3}, "how_its_cells_were_made": "The learned potential PET-MAD-S 1.6 cooled 6 melts of about 99 atoms (starting temperature 4300 to 4400 K) at 94 to 97 K/ps, with its pressure corrected to DFT's, to 45% of their starting temperature, and then to 300 K in a few ps. VASP, in r²SCAN+rVV10 without spin, then relaxed each glass's atoms and volume at 0 K. Springs kept the hot anions from pairing. So fast a quench leaves more disorder than a real glass has, and the composition may really crystallise or unmix.", "cell": "Number 3 of 6. One cell's values scatter about the glass's.", "atoms_in_the_cell": {"Al": 19, "Hf": 22, "N": 29, "O": 29}, "structure": {"method": "A learned potential's quench, last relaxed in r²SCAN+rVV10 by our DFT code.", "cubic_cell_side_angstrom": 10.721, "positions_angstrom": {"Al": [[1.17, 9.09, 7.43], [1.72, 6.49, 4.01], [6.6, 6.99, 5.85], [4.64, 7.84, 4.38], [4.64, 4.15, 2.81], [5.49, 10.13, 6.66], [3.91, 2.52, 0.33], [1.87, 3.18, 3.25], [0.89, 2.77, 5.71], [1.44, 3.25, 9.06], [4.81, 4.45, 6.39], [7.45, 6.39, 2.96], [2.52, 0.31, 5.03], [7.99, 5.64, 7.57], [6.31, 2.09, 7.89], [1.66, 0.52, 10.12], [8.57, 8.9, 6.84], [4.31, 2.02, 4.83], [2.54, 6.63, 6.59]], "Hf": [[2.23, 5.64, 1.24], [9.03, 1.91, 10.44], [3.85, 10.39, 2.24], [3.58, 1.53, 7.81], [10.43, 7.46, 1.83], [9.84, 9.8, 9.41], [4.1, 5.44, 9.28], [0.78, 0.38, 1.93], [0.29, 9.25, 4.34], [9.63, 3.84, 2.7], [7.58, 7.58, 10.07], [9.85, 5.83, 5.34], [10.04, 4.94, 10.34], [9.18, 2.58, 7.52], [8.3, 0.7, 5.08], [8.19, 9.59, 1.85], [6.8, 4.51, 0.05], [7.31, 3.85, 5.17], [2.16, 8.4, 10.14], [6.47, 1.58, 2.34], [6.13, 10.71, 10.28], [5.1, 7.26, 1.18]], "N": [[9.21, 8.5, 0.27], [10.34, 3.24, 9.23], [9.0, 4.4, 6.62], [8.44, 5.14, 3.88], [4.07, 0.46, 6.0], [2.34, 10.08, 0.71], [8.41, 5.73, 9.39], [7.4, 2.11, 6.37], [6.25, 8.9, 0.48], [5.06, 3.75, 4.64], [2.08, 10.35, 3.41], [6.86, 6.2, 1.23], [7.67, 0.68, 0.74], [3.49, 6.92, 10.65], [10.63, 0.64, 0.07], [8.35, 7.13, 6.36], [2.64, 1.99, 9.75], [4.75, 3.02, 7.51], [2.36, 2.19, 4.74], [1.3, 9.98, 8.94], [10.66, 5.36, 1.62], [8.72, 3.68, 0.78], [5.43, 0.43, 8.32], [4.88, 0.97, 0.76], [0.05, 7.31, 4.05], [10.16, 9.8, 2.57], [4.84, 1.05, 3.39], [6.4, 5.31, 6.57], [4.81, 3.98, 10.39]], "O": [[6.1, 3.54, 1.97], [4.55, 8.57, 2.8], [8.97, 0.74, 8.65], [3.65, 5.48, 7.22], [8.45, 7.78, 2.74], [5.85, 6.33, 9.54], [1.68, 2.8, 7.34], [0.5, 2.38, 2.4], [2.26, 7.77, 7.89], [7.89, 8.94, 8.62], [1.89, 4.75, 9.95], [0.09, 3.88, 4.51], [6.12, 6.85, 4.12], [2.1, 4.93, 3.3], [8.11, 2.41, 3.7], [1.51, 9.87, 5.94], [7.42, 2.79, 9.11], [0.74, 7.18, 10.66], [7.22, 10.1, 6.26], [3.22, 3.23, 1.92], [5.32, 8.36, 6.0], [9.46, 9.79, 5.42], [1.13, 5.91, 5.9], [7.42, 10.66, 3.4], [10.2, 8.75, 7.65], [10.15, 1.71, 5.97], [1.82, 7.3, 2.29], [4.2, 5.76, 2.27], [3.11, 7.19, 4.95]]}}, "density": {"method": "The volume that VASP's r²SCAN+rVV10 gave after the learned potential's quench.", "known_error": "It was 4% from the measured density (root mean square) in 45 oxide glasses and dense films.", "g_per_cm3": 7.16}, "thermal_conductivity": {"method": "Calculated by the harmonic theory of Allen and Feldman, in r²SCAN+rVV10 without spin, by our plane-wave PAW DFT code. That relaxed the cell's atoms again at its volume, to 0.003 eV/Å, and found its force constants by perturbation theory, at 500 eV and Γ. They were interpolated to 4×4×4 wavevectors, with the long-ranged forces of the Born charges. A mode's diffusivity sums its couplings to the others by the heat flux, and we gave that sum's delta function a Gaussian's standard deviation of 1.3 meV, which is four spacings of the lower half of the modes. The modes have Bose–Einstein statistics, and the structure is frozen at every temperature. Anharmonicity, the long free paths of sound waves, any electrons' heat and a film's interfaces are left out.", "known_error": "It usually reads low, and it failed its check on films. For about 55 bulk oxide glasses at room temperature, it gave a median 0.8 of the measured value, and 0.65 to 1.1 for eight in ten. About a quarter of those were measured as diffusivities, which we multiplied by our own heat capacities. For 19 oxide and nitride films the median was 0.8 too, but that range was 0.5 to 1.6, and it predicted the changes between one laboratory's films no better than assuming none. In–Zn and In–Ga–Zn oxides read 0.45 to 0.75, and no oxide of Hf or Zr could be checked. Other temperatures are nearly unchecked, and the cold values can be much lower still, as Si₃N₄'s was at 100 K.", "at_300_k_w_per_m_k": 0.787, "along_x_y_and_z_at_300_k_w_per_m_k": [0.777, 0.829, 0.756], "by_temperature_w_per_m_k": {"100 K": 0.34, "150 K": 0.494, "200 K": 0.619, "250 K": 0.715, "300 K": 0.787, "400 K": 0.882, "500 K": 0.936, "600 K": 0.97}}, "dielectric_response": {"method": "Perturbation theory in r²SCAN+rVV10 by our DFT code, on a shifted 2×2×2 mesh, with the ions' part from the harmonic modes at Γ. One soft mode can dominate that part in a cell.", "known_error": "These weren't themselves checked against measurements. In 356 oxide cells both constants were a median 2% above those of a method in VASP, whose static constant erred by about 25% against measured oxides. That one was 1.6 to 1.8 times too high for five of nine films with much La or Zr, and only 0.4 to 0.6 of the four highest measured constants, those of Nb₂O₅, SrTa₂O₆, LaLuO₃ and a bismuth borate.", "electronic_dielectric_constant": 4.82, "static_dielectric_constant": 18.1, "mean_born_charges_e": {"Al": 2.81, "Hf": 4.49, "N": -2.91, "O": -2.35}}, "run_times": ["r²SCAN+rVV10 relaxation, perturbation theory with a field and Allen–Feldman sums in our DFT code (99 atoms): 596 s on 16 vCPUs (AMD EPYC)."]}